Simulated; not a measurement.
{"formula": "RbCu2SbBr6", "space_group": "R-3", "property": "Bader charges", "method": {"name": "r²SCAN+rVV10, with Bader's analysis of the density", "program": "our DFT code", "known_error": "In our tests on over 100 crystals, our DFT code's and VASP's mean charges of an element differed by 0.01 e in the median, and by about 0.3 e at most, in perchlorates, where our DFT code's match a calculation with all the electrons."}, "notes": ["A Bader charge is not an oxidation state: in a salt it's usually smaller, and in an alloy it also counts how the atoms share the space.", "Our own script averages the atoms' charges, and gives any maximum of the density on a bond between two like atoms of a non-metal or metalloid to those atoms.", "The values leave out spin–orbit coupling.", "The remaining notes are on the crystal's structure and ground state.", "r²SCAN binds monovalent Cu in halides too weakly against divalent Cu and the metal, by 0.3 to 0.5 eV for each Cu atom in our tests against measurement. So it makes the real CuCl, CuBr and CuI unstable, and halides with less Cu too stable.", "r²SCAN+rVV10 puts Cu's and Ag's filled d levels too high, so such a compound's gap is typically 1 to 2 eV too narrow, and can close.", "With spin–orbit coupling a gap in r²SCAN+rVV10 is usually too narrow, so it needn't be nearer the real one than the gap without."], "structure": {"cell": {"a": 7.096, "c": 23.496}, "sites": [["Rb", "3a", 0, 0, 0], ["Cu", "6c", 0, 0, 0.2258], ["Sb", "3b", 0, 0, 0.5], ["Br", "18f", 0.0013, 0.3452, 0.0982]], "relaxed_in": "r²SCAN+rVV10", "starting_structure": "a calculated one from the Alexandria database"}, "values": {"mean_charges_e": {"Rb": 0.86, "Cu": 0.55, "Sb": 1.4, "Br": -0.56}, "mean_basin_volumes_Å3": {"Rb": 29.1, "Cu": 18.2, "Sb": 20.9, "Br": 38.2}}, "ground_state": {"method": "r²SCAN+rVV10", "program": "our DFT code", "energy_above_hull_meV_per_atom": 89, "magnetic_order": "none"}, "notes_on_the_results": {"notes": ["The basins leave out 8% of the cell, where the density is under 0.001 electrons per bohr³."]}, "run_times": {"this_property": ["Our DFT code, r²SCAN+rVV10 single point with Bader charges (10 atoms, 128 k-points): 43 s on 4 vCPUs (Intel Xeon)."]}}